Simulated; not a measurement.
{"formula": "MgSeO4", "space_group": "Cmce", "property": "lattice thermal conductivity", "of": {"temperature_K": 600}, "method": {"name": "the phonons' Boltzmann equation with three-phonon, four-phonon and isotope scattering, and wave-like tunnelling between branches, on forces from r²SCAN", "program": "The DFT code, phono3py 4.13 and FourPhonon 1.3, with our own scripts for the force constants", "known_error": "In our tests near 300 K, some in PBEsol, crystals that were too anharmonic for this method or had imaginary modes came out at 0.3 to 4 times the measured value."}, "notes": ["The crystal is taken as perfectly ordered, and any mixing of its elements on one kind of site, as in a solid solution, would usually lower the conductivity, and greatly if their masses differ widely.", "An element's sites are numbered in the order in which the structure lists them.", "Wavevectors q are in the reciprocal axes of the conventional cell. After ≡ comes the shortest equivalent one.", "The remaining notes are on the crystal's structure and ground state.", "The gap in r²SCAN is typically 20 to 30% too narrow, by our tests."], "caution": "Some of these results are doubtful; see the notes after them.", "values": {"conductivity_W_per_m_K": null}, "structure": {"cell": {"a": 6.677, "b": 13.315, "c": 6.311}, "sites": [["Mg", "8f", 0, 0.1072, 0.1345], ["Se", "8f", 0, 0.1296, 0.6023], ["O", "8f", 0, 0.0517, 0.8075], ["O", "8f", 0, 0.2413, 0.7043], ["O", "16g", 0.1879, 0.1099, 0.4395]], "relaxed_in": "r²SCAN", "starting_structure": "a guess, made by putting other elements into another crystal's structure, and relaxing or resizing it with learned potentials"}, "ground_state": {"method": "r²SCAN", "program": "dft", "energy_above_hull_meV_per_atom": 59, "magnetic_order": "none"}, "notes_on_the_results": {"notes": ["The conductivity isn't settled, since at 600 K the calculated widths of its phonons are on average 11.7% of their frequencies, and we trust this perturbation theory only up to 8%. Without four-phonon scattering, whose calculated rates are unsure once they are so high, the mean width would be 7.3%. The fitted force constants give no imaginary phonon.", "The solution itself came to 1.50 W/(m K), as a mean over directions. That and the figures below may be far off, and count as no values. In our tests, crystals that were too anharmonic mostly came out at 0.4 to 0.9 times their measured conductivities, but CuI at 4 times. The force constants were fitted to the forces in 58 randomly displaced supercells, with Born charges found by perturbation theory with r²SCAN.", "By direction, the solution came to 1.48 W/(m K) along a, 1.49 along b and 1.54 along c.", "The heat capacity is 3.19 MJ/(m³ K). In displacements as large as classical thermal motion's, the cubic forces are 20% of the harmonic ones. The strongest bonds set that figure, which says little of a loosely held atom. Over all the modes, most of which carry little heat, the phonons' widths are on average 11.7% of their frequencies, and would be 7.3% without four-phonon scattering. Four-phonon collisions make 28% of the scattering of those that carry the heat.", "Half of the heat is carried by phonons below 70 cm⁻¹, and nine tenths below 362, in a spectrum that reaches 1016 and whose widest gap runs from 534 to 815. Half is carried by free paths of over 2.5 nm, in modes that hold 0.98% of the heat capacity. Half is carried by phonons that are faster than 3.0 km/s, and half by those that live longer than 0.76 ps. These medians follow whichever modes still carry the heat, so more scattering can raise them.", "By frequency, in steps of 100 cm⁻¹ from zero, the shares of the heat are 63, 16, 8, 5, 2, 1, 0, 0 and 3%, with 2% above 900. By branch, counted from the lowest at each wavevector, the first 6 carry 20, 24, 15, 2, 2 and 3%, and the other 66 together 33%.", "These are the 8 modes with the largest shares of the heat on this mesh of 294 wavevectors, each with its number of equivalent wavevectors, its frequency, speed and lifetime, and their joint share: branch 2 at q = (0, 1/3, 0), ×2, 30 cm⁻¹, 3.5 km/s, 12 ps, 4.5%; branch 2 at q = (0, 0, 1/7), ×2, 27 cm⁻¹, 3.5 km/s, 14 ps, 4.5%; branch 3 at q = (0, 0, 1/7), ×2, 50 cm⁻¹, 6.3 km/s, 3.3 ps, 3.4%; branch 3 at q = (0, 1/3, 0), ×2, 57 cm⁻¹, 6.6 km/s, 2.4 ps, 3.0%; branch 3 at q = (0, 1/3, 1/7), ×4, 71 cm⁻¹, 5.8 km/s, 1.8 ps, 2.9%; branch 1 at q = (1/7, 0, 1/7), ×4, 29 cm⁻¹, 3.3 km/s, 5.3 ps, 2.5%; branch 2 at q = (0, 1/3, 1/7), ×4, 45 cm⁻¹, 3.9 km/s, 2.4 ps, 1.7%; branch 2 at q = (1/7, 1/3, 1/7), ×8, 53 cm⁻¹, 3.9 km/s, 1.2 ps, 1.6%. The modes nearest Γ also stand for the longer waves that the mesh misses, so their shares, and those of the lowest frequencies, depend on the mesh. The four-phonon rates are sampled at random, so the lifetime and share of a mode that is scattered mostly that way can be far off.", "It would be 28% higher without four-phonon scattering, the same with one isotope of each element, and the same by relaxation times. Tunnelling between modes gives 54% of it, or 0.81 W/(m K), which is left out of the shares of the heat above. Our own correction for the longest sound waves, which phono3py's mesh samples poorly, gives 7% of the conductivity. In grains of 100 nm, whose walls scatter every phonon, it is 1.44 W/(m K), or 96% as much. That includes 0.81 W/(m K) of tunnelling, which was calculated again with the walls' scattering added to the modes' widths. Of the heat in those grains, tunnelling aside, half is carried below 76 cm⁻¹ and nine tenths below 381, and the lowest three branches carry 55%. With tunnelling, the conductivity within such a grain is 1.46 W/(m K) along a, 1.41 along b and 1.46 along c. Tunnelling isn't calculated again for the mean values without four-phonon scattering and with one isotope of each element, but is held at 0.81 W/(m K).", "By the fitted force constants, the lowest optical mode at Γ is 74 cm⁻¹, with 95% of its kinetic energy on O (55% on O3 and 36% on O2); and the lowest mode of the waves that double the cell, at the zone-boundary point q = (1, 0, 0) ≡ (0, 1, 0), is 52 cm⁻¹, moving the atoms mostly along a, with 47% of its kinetic energy on Se, 38% on O (18% on O2 and 16% on O3) and 15% on Mg. A mode can be low because its atoms are heavy, so these shares needn't show which atom is held most loosely.", "At 600 K its phonons are strongly damped. Heat then also shifts their frequencies, which is left out, and can change the value by a third or more.", "A separate calculation of its harmonic spectrum, by frozen waves, found no imaginary mode at its own wavevectors.", "The remaining notes are on the crystal's structure and ground state.", "The crystal lies 59 meV per atom above another structure of this formula, one from the Materials Project in space group Cmcm."]}, "run_times": {"this_property": ["Drawing of randomly displaced supercells: 3 s on 4 vCPUs (AMD EPYC).", "r²SCAN single point, 48 runs: from 5 s (120 atoms, 2 k-points) to 17 s (120 atoms, 2×2×2 k-mesh) on 16 vCPUs (AMD EPYC), summing to 5.8 min.", "r²SCAN single point, 14 runs: from 7 s (72 atoms, 2 k-points) to 11 s (72 atoms, 4 k-points) on 4 vCPUs (AMD EPYC), summing to 2.3 min.", "r²SCAN DFPT permittivity and Born charges with their ground state (24 atoms, 36 k-points, further k-points of its own for the field's response): 11 s on 16 vCPUs (AMD EPYC).", "phono3py and FourPhonon, phonon Boltzmann transport with three-phonon scattering and randomly sampled four-phonon processes, after a fit of force constants to given forces (24 atoms, 294 three-phonon q-points): 5.0 min on 16 vCPUs (AMD EPYC).", "Together these used 3.1 vCPU-hours."]}}